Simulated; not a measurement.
{"film": "Al3Ti", "face": "Al₃Ti(110)", "precursor": "TiCl4", "co_reactants": ["Al(CH3CH(CH2)CH3)3"], "abbreviations": {"CH3CH(CH2)CH3": "isobutyl, C4H9"}, "about": "A calculated cycle of thermal atomic layer deposition (ALD), in growth on one face of the film itself, so it says nothing of nucleation on another material. Its values are calculated, and use a measurement only where they say so. The precursor and the process may never have been tried, and volatility wasn't calculated. * marks an adsorbed species, (g) a gas and (s) a solid. Formulas show which atoms are joined, and no multiple bonds.", "caveat": "In rev-vdW-DF2's tests of this slab with Cl, CO and an adatom, a finer k-mesh than the energies' moved an energy of adsorption by up to 0.03 eV (1.9%), a wider cell (where the site was the same) by 0.007 eV (0.5%), and more held layers by 0.07 eV (4.5%), where the percentages are of those energies' mean size.", "series": ["Thermal ALD on Al₃Ti(110) with Al(CH3CH(CH2)CH3)3, in which the metal's precursor changes", "Thermal ALD on Al₃Ti(110) from TiCl4, in which the co-reactant changes", "Thermal ALD from TiCl4 and Al(CH3CH(CH2)CH3)3, in which the film or its face changes"], "conditions": "TiCl4 at 10 Pa for 2 s, then Al(CH3CH(CH2)CH3)3 at 100 Pa for 10 s, each followed by 5 s in vacuum.", "method": {"slab": "The slab was cut from the crystal at rev-vdW-DF2's lattice (a = 3.833, c = 8.610 Å), and is 8.1 Å thick, with its lowest 57% of atoms held and Al outermost. In rev-vdW-DF2 it had the lowest surface energy of 23 endings of 9 low-index faces that aren't polar, each in its smallest cell, at chemical potentials midway between those of the film's equilibria with its two neighbouring solids.", "dft": "Plane-wave PAW DFT in our DFT code. Each adsorbed fragment and each step was calculated alone on a slab about 11 to 14 Å wide. Learned potentials proposed poses and paths, and rev-vdW-DF2 gave the structures and the adsorbates' harmonic vibrations. r²SCAN+rVV10, optB88-vdW and RPBE are single points on those. optB88-vdW is close kin to rev-vdW-DF2, so their agreement shows little. RPBE has no dispersion, and can leave a molecule unbound on those structures, which acts as a false barrier to its landing, so its kinetics means little for bulky precursors.", "network": "The steps were listed by rule: the loss of each ligand, the scissions of small fragments, chosen transfers of H and of ligands, and the ways to volatile products. A step outside that list may be faster. A metal complex or silane that any of our cycles doses is taken only in the pose in which it lands, even where a step makes it on the face. Some have a form that is lower by 0.2 to about 2 eV, so such a step can be far too slow. A larger ligand breaks down only by the one or two routes that a rough search with the learned potential PET-MAD found easiest, and takes H in one order. That choice matters: for one Ru precursor, adding other cycles' carbon fragments cut the growth 7 to 600 times, and the precursor's own deposition thousands of times. The co-reactant by itself runs on all this cycle's steps, which depend on the precursor's ligands, so its own deposit, and whether growth counts as self-limited, can differ greatly between cycles on one face.", "rates": "Harmonic transition-state theory, on the adsorbates' own modes less a saddle's lowest, with those under 50 cm⁻¹ raised to that, and ideal gases with their full entropy. There's no tunnelling, and equivalent paths count once. Diffusion and a molecule's landing in its adsorbed state are assumed to have no barrier. An atom joins or leaves a solid, with no barrier, as a bare adatom. On a flat face a lone one usually lies well above the solid, so the last ligand may leave more easily at a real step or island. A metal atom can also do so with one of the face's O, as at a kink, and in a further run with one halogen. Either can give etching, which may or may not be real. Where DFT's layers of a compound film's own elements, or of Al or Zn, gather into islands, atoms also pass straight between those and the solids, which can speed etching as well as growth, though a step's values are a lone adatom's. Other atoms first have to leave theirs.", "simulation": "Our own mean-field rate equations, with 15 sites a nm² and nothing fitted to measurements, ran from the clean face for up to 100 cycles. Residues can go on building up for thousands, so even a growth that isn't marked as still changing may later fall, or stop. By-products never return, one with a metal, Si or B but no C or H leaves no faster than its vapour pressure in that functional allows (where it isn't also a reactant, and the calculated solids and 100 Pa of O2 can make it up; RPBE's is often many powers of ten above the others', and can give false etching), and the face keeps its structure. In a cycle, residues stay on top and block the face, and a solid that their chemical potentials favour is only noted. The precursor was also run by itself, on the steps that all its cycles on this face share, and once more with its metal's carbides, nitrides, oxides and phosphides free to grow and one atomic layer of the film within reach. Any carbon of its own can also become graphite, with no barrier, in a third such run, and in no other. In those three its own O, and its N except on a nitride, are crowded as its other fragments are. No other solid has a surface of its own, so the model can miss the growth of an oxide that ends a real window. The cycles ended sooner only where they repeated exactly, or were very slow to integrate. Any others are marked as still changing if their deposit varied by over 5% plus 0.005 atoms a nm² in the last 30, unless they swing. A swing's mean can depend on the time steps. The metal and each calculated compound of the film's two elements can grow, with no barrier to nucleation or to mixing, though a bare metal atom reaches a compound only through its pure solid, and one atomic layer of the earlier film can react in each cycle, or in the whole of a reactant's run by itself. Many windows rest on that depth. Bare foreign adatoms that are under 1e-20 a site name no solid, unless the face also holds islands of them, or bare carbon chains.", "crowding": "A fragment's binding weakens as in DFT's layers of it, or of one with the same two or more atoms other than H, and steeply beyond the densest, which a small cell can make too sharp for a large ligand. Any other, and NH3, is raised by the layer's spreading pressure times its van der Waals footprint, and if it's volatile by at most its binding. Any attraction in DFT's layers is left out, unless single atoms gather into islands. A gas with a calculated vapour pressure counts as volatile above 1e-4 Pa, a sharp switch that can itself start or stop the growth. Only this cycle's own layers lend their curves, so another cycle on this face may crowd the same fragment differently. A molecule that may lie on top of the layer takes almost no room, so one that evaporates slowly can pile up past a layer. A metal complex's saddle is raised as its reactants are, and any other by the mean of its two sides. There are no hydrogen bonds between unlike species, so NH3 and H2O are hindered too much. In 5678 of our rev-vdW-DF2 calculations of a fragment or a saddle in a layer of another, made after this rule was chosen, the mean rise was 0.52 eV, and 0.80 eV by this rule, whose mean error was 0.50 eV (77% of the rises' mean size). 40% of those layers were of O, CO, Cl or F, and 75% on pure metals. A full layer can jam, since a step's products need their whole size in it, which can give a false lack of growth. Growth can be very sensitive to those sizes: making one residue 7% smaller cut one cycle's a hundredfold, and giving fragments that differ only in H their own sizes, in place of one, moved some onsets by over 200 K, in several functionals alike. The model also assumes that H crowds only H, that bare metal atoms crowd only each other, that a co-reactant's own O, N, halogen, Si, B, Al or Zn species crowd only each other (but for O beside a halide or oxide precursor), and that all the rest crowd each other. In DFT's layers those groups do crowd each other. The assumption stands in for a real layer's defects and for reactions on top of it, so the groups' amounts can add up to more than a real face holds. One further run has a single group. Where a layer was calculated in two cells, and its lone fragment binds more strongly in the wider one than in the narrower, that gain is left out, as is any smaller repulsion."}, "checks_against_measurements": ["This model missed our pass mark against published processes (70% of each outcome right, and temperatures within 50 K, better than guessing their median and 75% in order). So did an earlier version, whose cases guided its changes. It ran at its own doses, on flat faces, and is fitted to no case, but wasn't built blind to any. Growth counted, self-limited or not, at any temperature that the paper tried, unless one foreign solid stayed favoured. The figures are rev-vdW-DF2's. Its new cases are too few for a pass. Of 6 processes that grew the metal, it grew it in 3, but all of those are just old cases with one more dose. In 6 that grew an oxide or a nitride, it grew no metal, but nothing else either. For 7 precursors, its temperatures of decomposition were a mean 219 K from the published ones (42% of the absolute temperature; +162 K with its sign), or 120 K (23%; +40 K) if their carbon can become graphite, against 85 K for guessing their median. Many of the published ones are only upper bounds, and one is disputed. On the old cases, which are no test of the changes, it grew the metal in 19 of the 24 that did (RPBE in 4, and rev-vdW-DF2 in 2 if every adsorbate crowds every other), and wrongly in 3 of the 11 that didn't. It was off by 78 K (16%; +58 K) in 18 lowest reported temperatures of growth, against 47 K for guessing, and by 267 K (50%; +255 K) in 8 of decomposition, or 126 K (24%; +37 K) with graphite, against 86 K. Temperatures outside 50 to 650 °C count as those ends, and without graphite 9 of the 15 precursors didn't decompose below 650 °C. Most of the processes that grew the metal burn the ligands of Ru, Rh or Ir, and none confirms the model's growth from a chloride, or of a silicide or an aluminide.", "Against the tabulated enthalpies of 26 whole reactions of 12 precursors (halides, carbonyls and RuO₄), for each molecule of precursor, the mean absolute error was 1.57 eV (47% of the mean size) in rev-vdW-DF2, 1.59 (47%) in r²SCAN+rVV10, 1.94 (57%) in optB88-vdW and 1.76 (52%) in RPBE. Every one was too far uphill in every method, so the methods' spread doesn't show this error. VASP repeated three of them in all but RPBE, and was a further 0.05 to 0.36 eV uphill (2% to 13% of the error). In rev-vdW-DF2, 93 differences between them of over 0.3 eV (5.1 on average) were 15% off, and 95% had the right sign. So rev-vdW-DF2 missed our pass mark (0.5 eV and 15%). For 3 that burn two precursors' ligands, the mean absolute error was 5.53 eV (8.9% of the mean size) in rev-vdW-DF2, 4.46 (7.1%) in r²SCAN+rVV10, 5.67 (9.1%) in optB88-vdW and 4.88 (7.8%) in RPBE. So rev-vdW-DF2 missed our pass mark (the same).", "Against 15 barriers of small molecules on Ru, Rh, Ir and NiAl, derived from measurements (three are those of functionals that match molecular beams, one of them RPBE), the mean absolute error was 0.41 eV (46% of the mean size) in rev-vdW-DF2, 0.50 (55%) in r²SCAN+rVV10, 0.35 (39%) in optB88-vdW and 0.16 (18%) in RPBE. On average rev-vdW-DF2 put the 7 from the gas 0.56 eV (77%) too low, the 5 splittings on the surface 0.29 eV (31%) too low and the 3 recombinations 0.28 eV (22%) too high. In rev-vdW-DF2, 29 differences between them of over 0.2 eV (0.87 on average) were 58% off, and 86% had the right sign. So rev-vdW-DF2 missed our pass mark (0.2 eV and 25%, with differences under 50% off and 85% right in sign). RPBE met it. Trends between faces are barely tested. No measured case had a halogen, a precursor or a large ligand, or was on Mo or a silicide.", "Against 9 binding energies of H, O and small molecules on Ru, Rh and Ir, derived from measurements, the mean absolute error was 0.33 eV (29% of the mean size) in rev-vdW-DF2, 0.49 (43%) in r²SCAN+rVV10, 0.33 (29%) in optB88-vdW and 0.29 (25%) in RPBE. In rev-vdW-DF2, all of them were too strong. RPBE's error is mostly that of NH₃ and two alkanes, which it binds too weakly or not at all. In rev-vdW-DF2, 7 differences between them of over 0.2 eV (0.61 on average) were 25% off, and 100% had the right sign. So rev-vdW-DF2 missed our pass mark (0.2 eV and 25%, with differences under 50% off and 85% right in sign). Trends between faces are barely tested. No measured case had a halogen, a precursor or a large ligand, or was on Mo or a compound."], "this_network": {"fragments": 53, "steps": {"with a saddle": 70, "with no saddle on their lowest proposed path": 2, "with an estimated top": 2, "dropped, since a fragment of theirs falls apart by itself": 1}, "layers": 11}, "how_steps_are_given": "Each functional's list is the reaction energy and the barrier (electronic, in eV), and log10 of the rate constant per second at 200, 300 and 400 °C. All are for the bare face, and count from reactants that lie apart, so crowding changes them. A rate is the constant times each reactant's coverage, and a landing's is for one site at its dose's pressure. The bonds and the prefactor are rev-vdW-DF2's, and the prefactor goes with the electronic barrier at 300 °C. The lists of fastest steps rank only scissions, chosen transfers and desorption, and not additions or most other reverse steps, which may be faster.", "cycle": {"simulation": "rev-vdW-DF2's at 75 °C", "outcome": "growth; the deposit rises steeply with a longer dose of Al(CH3CH(CH2)CH3)3, to several layers", "its last cycle's balance for each Ti atom, to two figures, without traces but with side reactions, which an endless supply of gas can make huge": "6.6 Al(CH3CH(CH2)CH3)3(g) + TiCl4(g) → 0.95 Al3Ti(s) + 0.052 TiAl2(s) + 3.4 Al(CH3CH(CH2)CH3)2Cl(g) + 0.33 Al(CH3CH(CH2)CH3)Cl2(g) + 13 CH3C(CH2)CH3(g) + 6.4 H2(g)", "route": "One closed route along that cycle's net flows, for one unit of Al3Ti. Others run beside it, so its net reaction needn't be the balance.", "net": {"reaction": "7 Al(CH3CH(CH2)CH3)3(g) + TiCl4(g) → Al3Ti(s) + 4 Al(CH3CH(CH2)CH3)2Cl(g) + 13 CH3C(CH2)CH3(g) + 13/2 H2(g)", "electronic energy, and free energy at 200, 300 and 400 °C with each gas at 1 bar, in eV": {"rev-vdW-DF2": [7.41, -5.48, -7.78, -10.09], "r²SCAN+rVV10": [8.5, -4.39, -6.69, -9.0], "optB88-vdW": [7.98, -4.91, -7.21, -9.51], "RPBE": [4.33, -8.56, -10.86, -13.17]}, "agreement": "The functionals agree on the sign at 300 °C, where they differ by up to 4.17 eV, or 51% of its mean size.", "by_other_methods": {"about": "Enthalpy at 298 K, partly from measurement. The gases and the solid's free atoms are in each method, in Gaussians, with rev-vdW-DF2's vibrations. The atoms condense by their elements' measured enthalpies of sublimation (CRC Handbook, 2000), and a compound forms from its elements in rev-vdW-DF2. It has no spin–orbit coupling, whose lowering of a heavy atom would put deposition further downhill. No rate or simulation uses it. Against the tabulated enthalpies of 12 reductions of gaseous halides and oxides by H₂, the mean absolute error was 0.46 eV (20% of the mean size) in ωB97M-V, 0.55 (23%) in ωB97M(2) and 0.35 (15%) in CCSD(T). So ωB97M-V missed our pass mark (0.5 eV and 15%). On the 26 reactions by which the slabs' methods were checked, the mean absolute error was 0.72 eV (21% of the mean size) in ωB97M-V, 0.85 (25%) in ωB97M(2) and 0.32 (9.4%) in CCSD(T). On the 3 that burn ligands, the mean absolute error was 1.68 eV (2.7% of the mean size) in ωB97M-V, 1.68 (2.7%) in ωB97M(2) and 0.32 (2.1%) in CCSD(T) (on the 1 that gave a value). No scored case had Rh or Ir.", "enthalpy_at_25_°C_eV": {"CCSD(T)": 5.95, "ωB97M-V": 6.2, "ωB97M(2)": 6.51}}}, "doses": [{"dose": "TiCl4", "sum": "TiCl4(g) + 2 Al(CH3CH(CH2)CH3)* → 2 Al(CH3CH(CH2)CH3)Cl* + TiCl2*", "steps": [{"step": "TiCl4(g) → TiCl4*", "rev-vdW-DF2": [-2.34, 0.0, 3.8, 3.7, 3.7], "r²SCAN+rVV10": [-2.47, 0.0, 3.8, 3.7, 3.7], "optB88-vdW": [-2.37, 0.0, 3.8, 3.7, 3.7], "RPBE": [-1.07, 0.0, 3.8, 3.7, 3.7]}, {"step": "TiCl4* → TiCl3* + Cl*", "rev-vdW-DF2": [0.41, 0.56, 7.5, 8.5, 9.2], "r²SCAN+rVV10": [0.31, 0.51, 8.0, 9.0, 9.6], "optB88-vdW": [0.4, 0.54, 7.7, 8.7, 9.4], "RPBE": [0.24, 0.4, 9.2, 9.9, 10.4], "bonds_at_the_saddle": "Ti–Cl 4.12 Å", "log10_prefactor": 13.5}, {"step": "TiCl3* → TiCl2* + Cl*", "rev-vdW-DF2": [0.28, 0.37, 9.0, 9.6, 10.1], "r²SCAN+rVV10": [0.3, 0.37, 8.9, 9.6, 10.1], "optB88-vdW": [0.28, 0.36, 9.1, 9.7, 10.2], "RPBE": [0.18, 0.3, 9.6, 10.2, 10.6], "bonds_at_the_saddle": "Ti–Cl 3.31 Å", "log10_prefactor": 12.9}, {"step": "Al(CH3CH(CH2)CH3)* + Cl* → Al(CH3CH(CH2)CH3)Cl*", "times": "2", "rev-vdW-DF2": [-0.26, 0.0, 12.8, 12.8, 12.7], "r²SCAN+rVV10": [-0.25, 0.0, 12.5, 12.5, 12.5], "optB88-vdW": [-0.26, 0.0, 13.0, 12.9, 12.8], "RPBE": [-0.19, 0.05, 11.9, 12.0, 12.1], "bonds_at_the_saddle": "Al–Cl 3.29 Å", "log10_prefactor": 12.8}]}, {"dose": "Al(CH3CH(CH2)CH3)3", "sum": "7 Al(CH3CH(CH2)CH3)3(g) + 2 Al(CH3CH(CH2)CH3)Cl* + TiCl2* → Al3Ti(s) + 4 Al(CH3CH(CH2)CH3)2Cl(g) + 2 Al(CH3CH(CH2)CH3)* + 13 CH3C(CH2)CH3(g) + 13/2 H2(g)", "steps": [{"step": "Al(CH3CH(CH2)CH3)3(g) → Al(CH3CH(CH2)CH3)3*", "times": "7", "rev-vdW-DF2": [-1.11, 0.0, 4.8, 4.7, 4.7], "r²SCAN+rVV10": [-1.15, 0.0, 4.8, 4.7, 4.7], "optB88-vdW": [-1.21, 0.0, 4.8, 4.7, 4.7], "RPBE": [0.59, 0.59, -8.4, -7.1, -6.1]}, {"step": "Al(CH3CH(CH2)CH3)3* → Al(CH3CH(CH2)CH3)2* + CH3CH(CH2)CH3*", "times": "7", "rev-vdW-DF2": [-0.36, 0.05, 12.3, 12.4, 12.4], "r²SCAN+rVV10": [-0.34, 0.06, 12.2, 12.3, 12.3], "optB88-vdW": [-0.33, 0.07, 12.0, 12.2, 12.2], "RPBE": [-0.72, 0.08, 11.9, 12.0, 12.1], "bonds_at_the_saddle": "Al–C 2.59 Å", "log10_prefactor": 12.8}, {"step": "Al(CH3CH(CH2)CH3)2* → Al(CH3CH(CH2)CH3)* + CH3CH(CH2)CH3*", "times": "7", "note": "Its lowest proposed path had no saddle. Any further barrier is the height of a pose on that path over the lowest one.", "rev-vdW-DF2": [-0.01, 0.01, 12.7, 12.7, 12.8], "r²SCAN+rVV10": [0.01, 0.01, 12.9, 13.0, 13.0], "optB88-vdW": [0.02, 0.04, 12.4, 12.5, 12.6], "RPBE": [-0.1, 0.22, 10.4, 10.8, 11.2], "log10_prefactor": 12.8}, {"step": "TiCl2* → TiCl* + Cl*", "rev-vdW-DF2": [0.64, 0.84, 4.1, 5.6, 6.7], "r²SCAN+rVV10": [0.57, 0.79, 4.5, 6.0, 7.0], "optB88-vdW": [0.64, 0.84, 4.1, 5.6, 6.7], "RPBE": [0.4, 0.66, 5.9, 7.2, 8.0], "bonds_at_the_saddle": "Ti–Cl 3.15 Å", "log10_prefactor": 13.0}, {"step": "TiCl* → Ti* + Cl*", "rev-vdW-DF2": [0.92, 0.99, 1.9, 3.7, 5.0], "r²SCAN+rVV10": [1.03, 1.12, 0.5, 2.6, 4.0], "optB88-vdW": [0.92, 0.97, 2.1, 3.9, 5.2], "RPBE": [1.07, 1.11, 0.6, 2.7, 4.1], "bonds_at_the_saddle": "Ti–Cl 3.93 Å", "log10_prefactor": 12.4}, {"step": "Ti* → Ti(s)", "reaction_energy_eV": {"rev-vdW-DF2": -0.8, "r²SCAN+rVV10": -0.58, "optB88-vdW": -0.79, "RPBE": -0.67}}, {"step": "Al(CH3CH(CH2)CH3)Cl* → AlCl* + CH3CH(CH2)CH3*", "times": "3", "rev-vdW-DF2": [0.49, 0.49, 8.1, 8.9, 9.4], "r²SCAN+rVV10": [0.53, 0.53, 7.9, 9.0, 9.5], "optB88-vdW": [0.48, 0.48, 8.0, 8.8, 9.3], "RPBE": [0.38, 0.47, 7.5, 8.3, 8.9], "bonds_at_the_saddle": "Al–C 2.56 Å", "log10_prefactor": 13.2}, {"step": "CH3CH(CH2)CH3* → CH3C(CH2)CH3* + H*", "times": "13", "rev-vdW-DF2": [0.34, 1.0, 3.8, 5.4, 6.6], "r²SCAN+rVV10": [0.34, 1.04, 3.3, 5.0, 6.3], "optB88-vdW": [0.37, 0.99, 3.9, 5.5, 6.7], "RPBE": [0.5, 1.07, 3.0, 4.8, 6.0], "bonds_at_the_saddle": "C–H 1.97 Å", "log10_prefactor": 14.2}, {"step": "CH3C(CH2)CH3* → CH3C(CH2)CH3(g)", "times": "13", "rev-vdW-DF2": [0.53, 0.53, 10.8, 11.6, 12.1], "r²SCAN+rVV10": [0.56, 0.56, 10.5, 11.3, 11.9], "optB88-vdW": [0.58, 0.58, 10.3, 11.1, 11.8], "RPBE": [-0.11, 0.0, 13.0, 13.1, 13.1], "log10_prefactor": 16.2}, {"step": "AlCl* → Al* + Cl*", "times": "3", "rev-vdW-DF2": [0.28, 0.68, 5.3, 6.5, 7.4], "r²SCAN+rVV10": [0.35, 0.83, 3.6, 5.2, 6.3], "optB88-vdW": [0.28, 0.67, 5.4, 6.6, 7.5], "RPBE": [0.33, 0.73, 4.8, 6.1, 7.1], "bonds_at_the_saddle": "Al–Cl 2.77 Å", "log10_prefactor": 12.5}, {"step": "Al(CH3CH(CH2)CH3)* + Cl* → Al(CH3CH(CH2)CH3)Cl*", "times": "5", "values": "as above"}, {"step": "Al(CH3CH(CH2)CH3)Cl* + CH3CH(CH2)CH3* → Al(CH3CH(CH2)CH3)2Cl*", "times": "4", "rev-vdW-DF2": [0.17, 0.31, 7.8, 8.4, 8.8], "r²SCAN+rVV10": [0.09, 0.23, 8.7, 9.1, 9.5], "optB88-vdW": [0.17, 0.31, 7.8, 8.4, 8.8], "RPBE": [0.48, 0.57, 5.0, 6.1, 6.9], "bonds_at_the_saddle": "Al–C 2.33 Å", "log10_prefactor": 11.1}, {"step": "Al(CH3CH(CH2)CH3)2Cl* → Al(CH3CH(CH2)CH3)2Cl(g)", "times": "4", "rev-vdW-DF2": [1.46, 1.46, 3.7, 6.3, 8.1], "r²SCAN+rVV10": [1.57, 1.57, 2.5, 5.3, 7.3], "optB88-vdW": [1.49, 1.49, 3.5, 6.1, 7.9], "RPBE": [-0.02, 0.0, 13.0, 13.1, 13.1], "log10_prefactor": 19.2}, {"step": "1/3 Ti(s) + Al* → 1/3 Al3Ti(s)", "times": "3", "reaction_energy_eV": {"rev-vdW-DF2": -0.56, "r²SCAN+rVV10": -0.66, "optB88-vdW": -0.54, "RPBE": -0.55}}, {"step": "2 H* → H2*", "times": "13/2", "note": "Its top is the highest of several saddles.", "rev-vdW-DF2": [0.25, 0.7, 6.2, 7.6, 8.6], "r²SCAN+rVV10": [0.32, 0.78, 5.4, 7.0, 8.1], "optB88-vdW": [0.21, 0.68, 6.4, 7.8, 8.8], "RPBE": [-0.02, 0.54, 7.9, 9.1, 9.9], "bonds_at_the_saddle": "H–H 0.78 Å", "log10_prefactor": 13.8}, {"step": "H2* → H2(g)", "times": "13/2", "rev-vdW-DF2": [0.05, 0.05, 11.3, 11.2, 11.1], "r²SCAN+rVV10": [0.05, 0.05, 11.3, 11.2, 11.2], "optB88-vdW": [0.06, 0.06, 11.1, 11.1, 11.0], "RPBE": [-0.01, 0.0, 11.9, 11.8, 11.6], "log10_prefactor": 11.7}]}]}, "competing_reactions": {"fastest_steps_of_each_reactant_and_ligand": {"TiCl4*": [{"step": "TiCl4* → TiCl3* + Cl*", "values": "as above"}, {"step": "Al(CH3CH(CH2)CH3)2* + TiCl4* → Al(CH3CH(CH2)CH3)2Cl* + TiCl3*", "note": "In DFT further bonds parted beyond its top.", "rev-vdW-DF2": [0.31, 0.62, 5.7, 6.9, 7.7], "r²SCAN+rVV10": [0.17, 0.64, 5.5, 6.7, 7.5], "optB88-vdW": [0.33, 0.58, 6.1, 7.2, 7.9], "RPBE": [0.42, 0.83, 3.4, 5.0, 6.1], "bonds_at_the_saddle": "Ti–Cl 3.55 Å, Al–Cl 2.53 Å", "log10_prefactor": 12.3}, {"step": "TiCl4* + Al* → TiCl3* + AlCl*", "rev-vdW-DF2": [0.13, 0.75, 5.3, 6.7, 7.7], "r²SCAN+rVV10": [-0.03, 0.77, 5.1, 6.5, 7.5], "optB88-vdW": [0.12, 0.76, 5.2, 6.6, 7.6], "RPBE": [-0.1, 0.82, 4.6, 6.1, 7.2], "bonds_at_the_saddle": "Ti–Cl 2.98 Å, Cl–Al 2.45 Å", "log10_prefactor": 13.3}, {"step": "TiCl4* → TiCl4(g)", "rev-vdW-DF2": [2.34, 2.34, -6.8, -2.7, 0.2], "r²SCAN+rVV10": [2.47, 2.47, -8.2, -3.8, -0.7], "optB88-vdW": [2.37, 2.37, -7.2, -3.0, 0.0], "RPBE": [1.07, 1.07, 6.7, 8.5, 9.7], "log10_prefactor": 17.9}], "Al(CH3CH(CH2)CH3)3*": [{"step": "Al(CH3CH(CH2)CH3)3* → Al(CH3CH(CH2)CH3)2* + CH3CH(CH2)CH3*", "values": "as above"}, {"step": "Al(CH3CH(CH2)CH3)3* → Al(CH3CH(CH2)CH3)3(g)", "rev-vdW-DF2": [1.11, 1.11, 8.0, 9.9, 11.2], "r²SCAN+rVV10": [1.15, 1.15, 7.6, 9.6, 10.9], "optB88-vdW": [1.21, 1.21, 7.0, 9.1, 10.5], "RPBE": [-0.59, 0.0, 13.0, 13.1, 13.1], "log10_prefactor": 19.7}, {"step": "Al(CH3CH(CH2)CH3)3* + TiCl4* → Al(CH3CH(CH2)CH3)3Cl* + TiCl3*", "note": "Its top is the highest of several saddles.", "rev-vdW-DF2": [0.32, -0.3, 2.2, 4.0], "r²SCAN+rVV10": [0.27, 1.43, -0.9, 1.7, 3.5], "optB88-vdW": [0.2, 1.2, 1.6, 3.7, 5.2], "RPBE": [-0.07, 1.11, 2.5, 4.5, 5.9], "bonds_at_the_saddle": "Ti–Cl 4.56 Å, Al–Cl 2.41 Å", "log10_prefactor": 14.3}], "CH3CH(CH2)CH3*": [{"step": "CH3CH(CH2)CH3* → CH3C(CH2)CH3* + H*", "values": "as above"}]}, "the_precursor_alone": {"about": "One dose and purge of the precursor on the clean face at 400 °C, in rev-vdW-DF2's simulation.", "gases_given_off_less_taken_up_per_nm2": {"TiCl3(g)": 53, "TiCl4(g)": -49, "AlCl3(g)": 11, "AlCl(g)": 0.088}, "left_on_each_nm2": {"Cl*": 4.6}, "one_of_its_routes": "1/12 Al3Ti(s) + TiCl4(g) → 1/4 AlCl3(g) + 13/12 TiCl3(g)", "steps": [{"step": "TiCl4(g) → TiCl4*", "values": "as above"}, {"step": "TiCl4* → TiCl3* + Cl*", "values": "as above"}, {"step": "TiCl3* → TiCl3(g)", "times": "13/12", "rev-vdW-DF2": [2.64, 2.64, -9.6, -4.9, -1.6], "r²SCAN+rVV10": [2.69, 2.69, -10.2, -5.4, -2.0], "optB88-vdW": [2.62, 2.62, -9.4, -4.7, -1.5], "RPBE": [1.54, 1.54, 2.1, 4.7, 6.6], "log10_prefactor": 18.3}, {"step": "1/3 Al3Ti(s) → 1/3 Ti(s) + Al*", "times": "1/4", "reaction_energy_eV": {"rev-vdW-DF2": 0.56, "r²SCAN+rVV10": 0.66, "optB88-vdW": 0.54, "RPBE": 0.55}}, {"step": "Ti(s) → Ti*", "times": "1/12", "reaction_energy_eV": {"rev-vdW-DF2": 0.8, "r²SCAN+rVV10": 0.58, "optB88-vdW": 0.79, "RPBE": 0.67}}, {"step": "Al* + Cl* → AlCl*", "times": "1/4", "rev-vdW-DF2": [-0.28, 0.4, 8.4, 9.2, 9.7], "r²SCAN+rVV10": [-0.35, 0.49, 7.5, 8.4, 9.0], "optB88-vdW": [-0.28, 0.39, 8.5, 9.2, 9.7], "RPBE": [-0.33, 0.39, 8.5, 9.2, 9.7], "bonds_at_the_saddle": "Al–Cl 2.77 Å", "log10_prefactor": 12.7}, {"step": "AlCl* + Cl* → AlCl2*", "times": "1/4", "rev-vdW-DF2": [-0.34, 0.02, 12.2, 12.2, 12.2], "r²SCAN+rVV10": [-0.35, 0.05, 11.9, 12.0, 12.0], "optB88-vdW": [-0.34, 0.02, 12.2, 12.2, 12.3], "RPBE": [-0.27, 0.07, 11.7, 11.8, 11.9], "bonds_at_the_saddle": "Al–Cl 3.19 Å", "log10_prefactor": 12.4}, {"step": "AlCl2* + Cl* → AlCl3*", "times": "1/4", "rev-vdW-DF2": [-0.2, 0.04, 11.8, 11.9, 11.9], "r²SCAN+rVV10": [-0.23, 0.05, 11.6, 11.7, 11.8], "optB88-vdW": [-0.22, 0.03, 11.8, 11.9, 11.9], "RPBE": [-0.14, 0.11, 11.0, 11.2, 11.4], "bonds_at_the_saddle": "Al–Cl 3.10 Å", "log10_prefactor": 12.2}, {"step": "AlCl3* → AlCl3(g)", "times": "1/4", "rev-vdW-DF2": [2.06, 2.06, -4.8, -1.2, 1.4], "r²SCAN+rVV10": [2.14, 2.14, -5.7, -1.9, 0.8], "optB88-vdW": [2.05, 2.05, -4.6, -1.0, 1.5], "RPBE": [1.22, 1.22, 4.2, 6.3, 7.7], "log10_prefactor": 17.0}, {"step": "Ti* + Cl* → TiCl*", "times": "1/12", "rev-vdW-DF2": [-0.92, 0.07, 11.9, 12.0, 12.1], "r²SCAN+rVV10": [-1.03, 0.1, 11.6, 11.7, 11.9], "optB88-vdW": [-0.92, 0.05, 12.1, 12.1, 12.2], "RPBE": [-1.07, 0.04, 12.2, 12.2, 12.3], "bonds_at_the_saddle": "Ti–Cl 3.93 Å", "log10_prefactor": 12.6}, {"step": "TiCl* + Cl* → TiCl2*", "times": "1/12", "rev-vdW-DF2": [-0.64, 0.2, 10.5, 10.9, 11.2], "r²SCAN+rVV10": [-0.57, 0.22, 10.3, 10.7, 11.0], "optB88-vdW": [-0.64, 0.2, 10.6, 10.9, 11.2], "RPBE": [-0.4, 0.26, 9.9, 10.4, 10.7], "bonds_at_the_saddle": "Ti–Cl 3.15 Å", "log10_prefactor": 12.7}, {"step": "TiCl2* + Cl* → TiCl3*", "times": "1/12", "rev-vdW-DF2": [-0.28, 0.08, 11.4, 11.6, 11.7], "r²SCAN+rVV10": [-0.3, 0.08, 11.5, 11.6, 11.7], "optB88-vdW": [-0.28, 0.07, 11.5, 11.7, 11.8], "RPBE": [-0.18, 0.13, 11.0, 11.2, 11.4], "bonds_at_the_saddle": "Ti–Cl 3.31 Å", "log10_prefactor": 12.3}]}, "by_thermodynamics": {"about": "Each reactant's most favourable overall reaction by itself or with the film, whatever its rate, among the calculated solids and this network's gases, by rev-vdW-DF2's free energy at 300 °C.", "TiCl4": "none", "Al(CH3CH(CH2)CH3)3": {"reaction": "12 Al3Ti(s) + Al(CH3CH(CH2)CH3)3(g) → 12 TiC(s) + 37 Al(s) + 27/2 H2(g)", "electronic energy, and free energy at 200, 300 and 400 °C with each gas at 1 bar, in eV": {"rev-vdW-DF2": [0.99, -9.72, -11.3, -12.9], "r²SCAN+rVV10": [1.78, -8.93, -10.51, -12.11], "optB88-vdW": [0.88, -9.83, -11.41, -13.01], "RPBE": [5.29, -5.42, -7.0, -8.6]}, "agreement": "The functionals agree on the sign at 300 °C, where they differ by up to 4.41 eV, or 44% of its mean size."}}, "decomposition_in_the_gas": {"method": "Single points in Gaussian bases in our DFT code, on PBE0-D3(BJ) structures, for the single steps that a search with the learned potential OrbMol-v2 found likeliest. Saddles have transition-state theory's rates, and bonds that break without one a ceiling, from rejoining at every collision. The rates are for 10 Pa of the vapour in 100 Pa of N2, and are forward ones alone, so less is lost where the products rejoin. Surfaces, chains and routes of several steps aren't counted, and can be far faster. Against 5 measured rates of silanes' and aluminium alkyls' eliminations at high pressure, the rates were off by a mean factor of 18.1 in ωB97M-V, 19.8 in PBE0-D3(BJ) and 86.0 in r²SCAN-D4. As free-energy barriers, in ωB97M-V, 8 differences between them of over 0.2 eV (0.68 on average) were 29% off, and 100% had the right sign. So ωB97M-V missed our pass mark (tenfold, with differences under 50% off and 85% right in sign). No transition metal's rate was checked, nor the slowing at low pressure. These rates aren't in the simulation.", "TiCl4": {"fastest_at_400_°C": "TiCl4 → TiCl3 + Cl", "log10 of a ceiling on the calculated channels' forward rate per second at 200, 300 and 400 °C": {"ωB97M-V": [-22.1, -15.8, -11.4], "PBE0-D3(BJ)": [-23.9, -17.2, -12.6], "r²SCAN-D4": [-27.6, -20.2, -15.1], "ωB97M(2)": [-24.8, -17.9, -13.2], "CCSD(T)": [-24.4, -17.6, -13.0]}}, "Al(CH3CH(CH2)CH3)3": {"fastest_at_400_°C": "Al(CH3CH(CH2)CH3)3 → AlH(CH3CH(CH2)CH3)2 + CH3C(CH2)CH3", "doubts": ["Some of these results are doubtful; see the notes after them."], "log10 of the calculated channels' forward rate per second at 200, 300 and 400 °C": {"ωB97M-V": [1.4, 3.6, 5.1], "PBE0-D3(BJ)": [2.2, 4.3, 5.7], "r²SCAN-D4": [3.6, 5.4, 6.4], "ωB97M(2)": [1.1, 3.3, 4.9], "CCSD(T)": [1.1, 3.3, 4.9]}, "notes_on_the_results": {"doubts": ["This molecule is one of the check's. At 140 °C and high pressure, ωB97M-V's rate for single molecules is 280 times too fast."]}}}}, "simulated_growth": {"about": "Simulated every 25 °C. Growth is the metal's atoms a nm² in the last cycle, and counts from 0.15. It's unlimited, as in chemical vapour deposition, if it's over 30 or if a dose of the precursor by itself still deposits over a quarter as much after 200 to 1,900 s of it, on the shared steps, which lack any traps or routes that this cycle's add. That deposit may then still be changing, by tenfold or more. What one reactant deposits otherwise is named at about that share, and etching is a net loss of the metal. Such rates assume an endless supply of gas. Self-limited growth needn't be saturated, since the cycle may clear the residues that stop a reactant by itself. A window is where growth is self-limited, the metal's share of the deposit is within 9 at.% of the film's, the precursor doesn't go on depositing with its residues, and no foreign solid is named. One is named only if it's favoured at the end of every dose (in unlimited growth, of the precursor's), among the elements and the incomplete set of compounds, nearly all binary, that were calculated. The face also has to hold over one atom a nm² of each of its foreign elements, even if only in whole ligands, so a solid may be favoured within a window too. Of several, the one that gains most for each of its atoms is named, though another may be more stable. Wherever growth passed those tests as self-limited, up to five cycles were also run with the precursor's dose 100 times as long, and likewise with that of any co-reactant with Al or Zn. The precursor's part of a deposit is its metal, and that co-reactant's is all the rest. Unless that part was then under 4.5 atoms a nm², or under 7.5 times the usual growth, whole runs followed with the dose 10 and 100 times as long, and one that swings gives its mean. A rise from one length to the next is steep if each usual dose's length adds over 0.15 atoms a nm², and over a quarter of the usual growth. Growth doesn't count as self-limited where that part passes 45 atoms a nm² (80 for the precursor on a metal, with a co-reactant of Si or B, or with one of Al or Zn where the precursor alone deposits under 0.15) with or after a steep rise, even if it then levels off. Where the hundredfold dose gave under 45, but over 13.5 and over 22.5 times the usual growth, a dose 1,000 times as long was run too, which counts only if its own rise is steep. All those runs start from the clean face, which a longer dose can poison sooner, so a rise can be missed. The amounts are given up to 400 °C, and not for the further runs. All four functionals put every checked deposition from a halide, a carbonyl or RuO4 too far uphill, by about half of its enthalpy's mean size, so a lack of growth, or etching, may be false even where they agree.", "doubt": "TiCl3 leaves as fast as its vapour pressure in the model allows at 175 to 225 °C in rev-vdW-DF2; 200 to 275 °C in r²SCAN+rVV10; 225 to 300 °C in optB88-vdW. That rate is an upper bound, and the pressure can be several powers of ten off, so any etching, onset or end of growth there is unsure. Up to 400 °C the film is etched as TiCl3 in only some functionals (150 to 400 °C in RPBE), so that may be their error. At 150 °C that gas's vapour pressure is about 1e-7 Pa in rev-vdW-DF2, 1e-8 Pa in r²SCAN+rVV10, 1e-9 Pa in optB88-vdW and 1e9 Pa in RPBE. In rev-vdW-DF2 at 200 to 375 °C a dose converts or removes nearly all of the main solid in the one layer within reach, so with a deeper reach it might go on. Whether rev-vdW-DF2 has a window rests on which adsorbates are assumed to crowd each other.", "rev-vdW-DF2": {"outcomes": {"50 °C": "no growth of Al3Ti, with solid TiH2 favoured", "75 °C": "growth; the deposit rises steeply with a longer dose of Al(CH3CH(CH2)CH3)3, to several layers", "100 °C": "growth, off the film's composition; the co-reactant by itself, from the clean face, goes on depositing its own metal", "125 °C": "the cycles deposit an excess of the co-reactant's metal, off the film's composition, with solid Al4C3 favoured; the co-reactant by itself, from the clean face, goes on depositing its own metal", "150 to 175 °C": "the cycles deposit an excess of the co-reactant's metal, off the film's composition; the co-reactant by itself, from the clean face, goes on depositing its own metal", "200 to 350 °C": "the cycles deposit an excess of the co-reactant's metal, off the film's composition; a dose converts or removes nearly all of the main solid within reach, so the amounts may depend on that assumed depth; the co-reactant by itself, from the clean face, goes on depositing its own metal", "375 °C": "the cycles deposit an excess of the co-reactant's metal; a dose converts or removes nearly all of the main solid within reach, so the amounts may depend on that assumed depth; the co-reactant by itself, from the clean face, goes on depositing its own metal", "400 to 425 °C": "the cycles deposit an excess of the co-reactant's metal; the co-reactant by itself, from the clean face, goes on depositing its own metal", "450 to 650 °C": "the cycles deposit an excess of the co-reactant's metal; a dose converts or removes nearly all of the main solid within reach, so the amounts may depend on that assumed depth; the co-reactant by itself, from the clean face, goes on depositing its own metal"}, "°C": [100, 150, 200, 250, 300, 350, 400], "Ti in a cycle": [0.44, 3.2, 5.8, 8.3, 8.2, 2.3, 0], "Al in a cycle": [9.8, 200, 930, 4600, 18000, 48000, 100000], "Ti from the precursor alone": [0, 0, -0.073, "etches all within reach", "etches all within reach", "etches all within reach", "etches all within reach"], "atoms from Al(CH3CH(CH2)CH3)3 alone, in one dose after a long exposure of the clean face": [1.0, 46, 700, 4500, 18000, 48000, 100000], "atoms a nm² in a cycle with longer doses of Al(CH3CH(CH2)CH3)3": {"75 °C": {"times as long": [1, 10, 100], "Ti": [0.17, 0.23, 0.38], "Al": [0.5, 9.7, 350]}}, "at_50_°C_where_the_cycles_give_no_growth": {"left_on_each_nm2": {"TiCl2*": 2.8, "TiCl*": 1.1, "Al(CH3CH(CH2)CH3)*": 0.86, "Al(CH3CH(CH2)CH3)2*": 0.58}, "most_limiting_step": "TiCl* → Ti* + Cl*, in the dose and purge of Al(CH3CH(CH2)CH3)3. Its barrier on the bare face is 0.99 eV. Made ten times faster both ways, it raises the growth a few cycles later from 0.027 to 0.093, the most of 11 tried that pile up no residue. Over the last 20 of 200 more cycles the mean growth is 0.1 with that haste, and 0.027 without. It makes a bare adatom, which real growth may not need."}}, "r²SCAN+rVV10": {"outcomes": {"50 °C": "no growth of Al3Ti", "75 °C": "no growth of Al3Ti, with solid TiH2 favoured", "100 °C": "growth, off the film's composition, with solid TiH2 favoured; the deposit rises steeply with a longer dose of Al(CH3CH(CH2)CH3)3, to several layers", "125 °C": "growth, with solid TiC favoured; the deposit rises steeply with a longer dose of Al(CH3CH(CH2)CH3)3, to several layers", "150 °C": "growth, off the film's composition, with solid Al4C3 favoured; the deposit rises steeply with a longer dose of Al(CH3CH(CH2)CH3)3, to several layers", "175 to 200 °C": "the cycles deposit an excess of the co-reactant's metal, off the film's composition; the co-reactant by itself, from the clean face, goes on depositing its own metal", "225 to 325 °C": "the cycles deposit an excess of the co-reactant's metal, off the film's composition; a dose converts or removes nearly all of the main solid within reach, so the amounts may depend on that assumed depth; the co-reactant by itself, from the clean face, goes on depositing its own metal", "350 to 375 °C": "the cycles deposit an excess of the co-reactant's metal; the co-reactant by itself, from the clean face, goes on depositing its own metal", "400 to 650 °C": "the cycles deposit an excess of the co-reactant's metal; a dose converts or removes nearly all of the main solid within reach, so the amounts may depend on that assumed depth; the co-reactant by itself, from the clean face, goes on depositing its own metal"}, "°C": [100, 150, 200, 250, 300, 350, 400], "Ti in a cycle": [0.18, 2.3, 5.5, 7.3, 1.2, 0, 0], "Al in a cycle": [0.12, 30, 310, 410, 2100, 9600, 27000], "Ti from the precursor alone": [0, 0, -0.12, "etches all within reach", "etches all within reach", "etches all within reach", "etches all within reach"], "atoms from Al(CH3CH(CH2)CH3)3 alone, in one dose after a long exposure of the clean face": [0, 0.48, 16, 250, 2000, 9600, 27000], "atoms a nm² in a cycle with longer doses of Al(CH3CH(CH2)CH3)3": {"100 °C": {"times as long": [1, 10, 100], "Ti": [0.18, 0.59, 1.0], "Al": [0.12, 2.6, 200]}, "125 °C": {"times as long": [1, 10, 100], "Ti": [0.56, 1.2, 2.5], "Al": [1.7, 71, 1200]}, "150 °C": {"times as long": [1, 10, 100], "Ti": [2.3, 3.4, 4.3], "Al": [30, 380, 1500]}}, "still_changing_in_the_last_cycle": "75 °C", "at_75_°C_where_the_cycles_give_no_growth": {"left_on_each_nm2": {"TiCl*": 5.2, "Al(CH3CH(CH2)CH3)*": 0.88, "Al(CH3CH(CH2)CH3)2*": 0.34}, "most_limiting_step": "TiCl* → Ti* + Cl*, in the dose and purge of Al(CH3CH(CH2)CH3)3. Its barrier on the bare face is 1.12 eV. Made ten times faster both ways, it raises the growth a few cycles later from 0.018 to 0.15, the most of 8 tried that pile up no residue. Over the last 20 of 200 more cycles the mean growth is 0.14 with that haste, and 0.018 without. It makes a bare adatom, which real growth may not need."}}, "optB88-vdW": {"outcomes": {"50 °C": "no growth of Al3Ti, with solid TiH2 favoured", "75 °C": "growth; the deposit rises steeply with a longer dose of Al(CH3CH(CH2)CH3)3, to several layers", "100 °C": "growth, off the film's composition, with solid Al4C3 favoured; the co-reactant by itself, from the clean face, goes on depositing its own metal", "125 °C": "the cycles deposit an excess of the co-reactant's metal, off the film's composition, with solid Al4C3 favoured; the co-reactant by itself, from the clean face, goes on depositing its own metal", "150 to 175 °C": "the cycles deposit an excess of the co-reactant's metal, off the film's composition; the co-reactant by itself, from the clean face, goes on depositing its own metal", "200 to 325 °C": "the cycles deposit an excess of the co-reactant's metal, off the film's composition; a dose converts or removes nearly all of the main solid within reach, so the amounts may depend on that assumed depth; the co-reactant by itself, from the clean face, goes on depositing its own metal", "350 °C": "the cycles deposit an excess of the co-reactant's metal; a dose converts or removes nearly all of the main solid within reach, so the amounts may depend on that assumed depth; the co-reactant by itself, from the clean face, goes on depositing its own metal", "375 to 400 °C": "the cycles deposit an excess of the co-reactant's metal; the co-reactant by itself, from the clean face, goes on depositing its own metal", "425 to 650 °C": "the cycles deposit an excess of the co-reactant's metal; a dose converts or removes nearly all of the main solid within reach, so the amounts may depend on that assumed depth; the co-reactant by itself, from the clean face, goes on depositing its own metal"}, "°C": [100, 150, 200, 250, 300, 350, 400], "Ti in a cycle": [0.88, 3.9, 8.5, 10, 8.5, 0.14, 0], "Al in a cycle": [19, 350, 930, 5100, 23000, 70000, 150000], "Ti from the precursor alone": [0, 0, -0.0094, "etches all within reach", "etches all within reach", "etches all within reach", "etches all within reach"], "atoms from Al(CH3CH(CH2)CH3)3 alone, in one dose after a long exposure of the clean face": [0.57, 28, 570, 5000, 23000, 70000, 150000], "atoms a nm² in a cycle with longer doses of Al(CH3CH(CH2)CH3)3": {"75 °C": {"times as long": [1, 10, 100], "Ti": [0.34, 0.36, 0.61], "Al": [0.7, 23, 600]}}, "at_50_°C_where_the_cycles_give_no_growth": {"left_on_each_nm2": {"TiCl2*": 2.6, "TiCl*": 1.3, "Al(CH3CH(CH2)CH3)*": 1.1, "Al(CH3CH(CH2)CH3)2*": 0.94}, "most_limiting_step": "TiCl* → Ti* + Cl*, in the dose and purge of Al(CH3CH(CH2)CH3)3. Its barrier on the bare face is 0.97 eV. Made ten times faster both ways, it raises the growth a few cycles later from 0.075 to 0.25, the most of 10 tried that pile up no residue. Over the last 20 of 200 more cycles the mean growth is 0.26 with that haste, and 0.075 without. It makes a bare adatom, which real growth may not need."}}, "RPBE": {"outcomes": {"50 to 125 °C": "no growth of Al3Ti", "150 to 175 °C": "etching", "200 to 650 °C": "etching; a dose converts or removes nearly all of the main solid within reach, so the amounts may depend on that assumed depth"}, "°C": [100, 150, 200, 250, 300, 350, 400], "Ti in a cycle": [-0.013, -0.27, -3.0, -3.8, -3.8, -3.8, -3.8], "Al in a cycle": [-0.037, -0.81, -9.2, -11, -11, -11, -11], "Ti from the precursor alone": [-0.025, "etches all within reach", "etches all within reach", "etches all within reach", "etches all within reach", "etches all within reach", "etches all within reach"], "where_the_film_loses_almost_only_Al,_which_can't_last": "50 °C", "at_125_°C_where_the_cycles_give_no_growth": {"left_on_each_nm2": {"TiCl*": 0.42, "TiCl2*": 0.17}}}, "rev-vdW-DF2, if every adsorbate crowds every other": {"50 to 75 °C": "no growth of Al3Ti", "100 °C": "self-limited growth, off the film's composition", "175 to 200 °C": "growth; the co-reactant by itself, from the clean face, goes on depositing its own metal", "225 °C": "growth, off the film's composition; the co-reactant by itself, from the clean face, goes on depositing its own metal", "250 to 350 °C": "the cycles deposit an excess of the co-reactant's metal, off the film's composition; a dose converts or removes nearly all of the main solid within reach, so the amounts may depend on that assumed depth; the co-reactant by itself, from the clean face, goes on depositing its own metal", "375 °C": "the cycles deposit an excess of the co-reactant's metal; a dose converts or removes nearly all of the main solid within reach, so the amounts may depend on that assumed depth; the co-reactant by itself, from the clean face, goes on depositing its own metal", "400 to 425 °C": "the cycles deposit an excess of the co-reactant's metal; the co-reactant by itself, from the clean face, goes on depositing its own metal", "450 to 650 °C": "etching; a dose converts or removes nearly all of the main solid within reach, so the amounts may depend on that assumed depth; the co-reactant by itself, from the clean face, goes on depositing its own metal"}, "rev-vdW-DF2, if a metal atom can join or leave the film with one halogen, as at a kink": {"50 °C": "growth, off the film's composition, with solid TiH2 favoured; the deposit rises steeply with a longer dose of Al(CH3CH(CH2)CH3)3, to several layers", "75 °C": "self-limited growth; a dose converts or removes nearly all of the main solid within reach, so the amounts may depend on that assumed depth", "100 °C": "growth; a dose converts or removes nearly all of the main solid within reach, so the amounts may depend on that assumed depth; the deposit rises steeply with a longer dose of Al(CH3CH(CH2)CH3)3, to several layers", "125 °C": "growth; the co-reactant by itself, from the clean face, goes on depositing its own metal", "150 °C": "growth, off the film's composition; a dose converts or removes nearly all of the main solid within reach, so the amounts may depend on that assumed depth; the co-reactant by itself, from the clean face, goes on depositing its own metal", "175 to 350 °C": "the cycles deposit an excess of the co-reactant's metal, off the film's composition; a dose converts or removes nearly all of the main solid within reach, so the amounts may depend on that assumed depth; the co-reactant by itself, from the clean face, goes on depositing its own metal", "375 to 650 °C": "the cycles deposit an excess of the co-reactant's metal; a dose converts or removes nearly all of the main solid within reach, so the amounts may depend on that assumed depth; the co-reactant by itself, from the clean face, goes on depositing its own metal"}}, "one_simulated_cycle": {"about": "Cycle 100 of rev-vdW-DF2's simulation at 75 °C, on each nm². Only the largest amounts are given.", "doses": [{"dose": "TiCl4", "gases_given_off_less_taken_up": {"TiCl4(g)": -0.17, "Al(CH3CH(CH2)CH3)Cl2(g)": 0.056, "Al(CH3CH(CH2)CH3)2Cl(g)": 0.026}, "left_after_its_purge": {"TiCl2*": 3.2, "Al(CH3CH(CH2)CH3)*": 2.9, "TiCl*": 0.41, "Al(CH3CH(CH2)CH3)Cl*": 0.18}, "change_in_solids": {"TiAl2(s)": 0.12, "Al3Ti(s)": -0.069}}, {"dose": "Al(CH3CH(CH2)CH3)3", "gases_given_off_less_taken_up": {"CH3C(CH2)CH3(g)": 2.2, "Al(CH3CH(CH2)CH3)3(g)": -1.1, "H2(g)": 1.1, "Al(CH3CH(CH2)CH3)2Cl(g)": 0.55}, "left_after_its_purge": {"Al(CH3CH(CH2)CH3)*": 3.2, "TiCl2*": 3.0, "TiCl*": 0.52}, "change_in_solids": {"Al3Ti(s)": 0.23, "TiAl2(s)": -0.11}}]}, "simulated_window_up_to_400_°C": {"rev-vdW-DF2": "none", "r²SCAN+rVV10": "none", "optB88-vdW": "none", "RPBE": "none", "agreement": "No functional has one.", "rev-vdW-DF2, if every adsorbate crowds every other": "125 to 150 °C", "rev-vdW-DF2, if a metal atom can join or leave the film with one halogen, as at a kink": "75 °C"}}